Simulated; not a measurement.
{"series": "Ions by the loss of O from Sn(O)X, in the gas", "what_changes": "the ligand X", "about": "These values are gathered from the members' own records, and the series may have further members that aren't given here. A pair of members is compared in the methods that have both. The methods disagree on it if two put it in opposite orders, each by more than any stated margin, and it's otherwise too close to tell if one is within that margin. Signs are counted likewise. A percentage is null where the mean size is within the margin. Agreement between methods doesn't show that they're right.", "quantities": [{"quantity": "the threshold at 0 K of dissociative attachment, with the electron on what is lost, in eV", "methods_and_checks": ["A threshold is the least energy that an electron has to bring for the parts at rest, with no barrier or resonance calculated, and a negative one means that the step gives out energy. Single points in PySCF, in a triple-zeta basis with diffuse functions (quadruple zeta for CCSD(T)), on ωB97X-D3(BJ) structures, with a shared spin–orbit shift and, unless the value is vertical, zero-point energy. A member may never have been made. Each ion has the lowest form that any start reached. Other isomers weren't searched for, and may lie lower. Thresholds of attachment aren't checked against measurements."], "members": [{"member": "e⁻ + Sn(O)H → SnH + O⁻ (X = H)", "ωB97M-V": 2.05, "PBE0-D3(BJ)": 2.19, "r²SCAN-D4": 2.35, "B2GP-PLYP-D3(BJ)": 2.04, "CCSD(T)": 2.16}, {"member": "e⁻ + Sn(O)Me → SnMe + O⁻ (X = Me)", "ωB97M-V": 2.14, "PBE0-D3(BJ)": 2.28, "r²SCAN-D4": 2.46, "B2GP-PLYP-D3(BJ)": 2.11, "CCSD(T)": 2.26}, {"member": "e⁻ + SnOF → SnF + O⁻ (X = F)", "ωB97M-V": 1.96, "PBE0-D3(BJ)": 2.04, "r²SCAN-D4": 2.13, "B2GP-PLYP-D3(BJ)": 1.98, "CCSD(T)": 2.01}, {"member": "e⁻ + SnOCl → SnCl + O⁻ (X = Cl)", "ωB97M-V": 1.9, "PBE0-D3(BJ)": 1.98, "r²SCAN-D4": 2.08, "B2GP-PLYP-D3(BJ)": 1.92, "CCSD(T)": 1.95}, {"member": "e⁻ + SnOBr → SnBr + O⁻ (X = Br)", "ωB97M-V": 1.88, "PBE0-D3(BJ)": 1.97, "r²SCAN-D4": 2.07, "B2GP-PLYP-D3(BJ)": 1.89, "CCSD(T)": 1.94}, {"member": "e⁻ + SnOI → SnI + O⁻ (X = I)", "ωB97M-V": 1.86, "PBE0-D3(BJ)": 1.95, "r²SCAN-D4": 2.07, "B2GP-PLYP-D3(BJ)": 1.87, "CCSD(T)": 1.93}, {"member": "e⁻ + SnO(OH) → Sn(OH) + O⁻ (X = OH, hydroxo)", "ωB97M-V": 2.07, "PBE0-D3(BJ)": 2.14, "r²SCAN-D4": 2.23, "B2GP-PLYP-D3(BJ)": 2.08, "CCSD(T)": 2.11}], "agreement": {"margin": 0.05, "all methods": {"on_each_member's_sign": {"agree": 7, "disagree": 0}, "on_each_pair's_order": {"agree": 15, "disagree": 0, "too_close_to_tell": 6}}, "PBE0-D3(BJ) against ωB97M-V": {"on_each_member's_sign": {"agree": 7, "disagree": 0}, "on_each_pair's_order": {"agree": 17, "disagree": 0, "too_close_to_tell": 4}, "mean_difference": 0.0986, "mean_absolute_difference_as_percent_of_the_mean_size": 5.0, "mean_absolute_difference_in_changes_between_members_as_percent_of_their_mean_size": 24.8}, "r²SCAN-D4 against ωB97M-V": {"on_each_member's_sign": {"agree": 7, "disagree": 0}, "on_each_pair's_order": {"agree": 16, "disagree": 0, "too_close_to_tell": 5}, "mean_difference": 0.219, "mean_absolute_difference_as_percent_of_the_mean_size": 11.0, "mean_absolute_difference_in_changes_between_members_as_percent_of_their_mean_size": 56.2}, "B2GP-PLYP-D3(BJ) against ωB97M-V": {"on_each_member's_sign": {"agree": 7, "disagree": 0}, "on_each_pair's_order": {"agree": 16, "disagree": 0, "too_close_to_tell": 5}, "mean_difference": 0.00429, "mean_absolute_difference_as_percent_of_the_mean_size": 0.8, "mean_absolute_difference_in_changes_between_members_as_percent_of_their_mean_size": 15.3}, "CCSD(T) against ωB97M-V": {"on_each_member's_sign": {"agree": 7, "disagree": 0}, "on_each_pair's_order": {"agree": 17, "disagree": 0, "too_close_to_tell": 4}, "mean_difference": 0.0714, "mean_absolute_difference_as_percent_of_the_mean_size": 3.6, "mean_absolute_difference_in_changes_between_members_as_percent_of_their_mean_size": 27.7}}}, {"quantity": "the threshold at 0 K of dissociative ionisation, in eV", "methods_and_checks": ["A threshold is the least energy that an electron has to bring for the parts at rest, with no barrier or resonance calculated, and a negative one means that the step gives out energy. Single points in PySCF, in a triple-zeta basis with diffuse functions (quadruple zeta for CCSD(T)), on ωB97X-D3(BJ) structures, with a shared spin–orbit shift and, unless the value is vertical, zero-point energy. A member may never have been made. Each ion has the lowest form that any start reached. Other isomers weren't searched for, and may lie lower. The check that follows covers only the members that are marked as within it. On 16 measured thresholds of dissociative ionisation (of halomethanes, three hydrides and three carbonyls), ωB97M-V is off by a mean of 0.25 eV (2.1%), which passes the limit of 3% that was set beforehand, as do its trends."], "members": [{"member": "e⁻ + Sn(O)H → SnH⁺ + O + 2 e⁻ (X = H)", "ωB97M-V": 10.8, "PBE0-D3(BJ)": 10.91, "r²SCAN-D4": 11.31, "B2GP-PLYP-D3(BJ)": 10.68, "CCSD(T)": 10.86}, {"member": "e⁻ + Sn(O)Me → SnMe⁺ + O + 2 e⁻ (X = Me)", "ωB97M-V": 10.33, "PBE0-D3(BJ)": 10.42, "r²SCAN-D4": 10.82, "B2GP-PLYP-D3(BJ)": 10.21, "CCSD(T)": 10.43}, {"member": "e⁻ + SnOF → SnF⁺ + O + 2 e⁻ (X = F)", "ωB97M-V": 10.66, "PBE0-D3(BJ)": 10.69, "r²SCAN-D4": 10.95, "B2GP-PLYP-D3(BJ)": 10.57, "CCSD(T)": 10.64}, {"member": "e⁻ + SnOCl → SnCl⁺ + O + 2 e⁻ (X = Cl)", "ωB97M-V": 10.53, "PBE0-D3(BJ)": 10.54, "r²SCAN-D4": 10.81, "B2GP-PLYP-D3(BJ)": 10.42, "CCSD(T)": 10.5}, {"member": "e⁻ + SnOBr → SnBr⁺ + O + 2 e⁻ (X = Br)", "ωB97M-V": 10.45, "PBE0-D3(BJ)": 10.45, "r²SCAN-D4": 10.72, "B2GP-PLYP-D3(BJ)": 10.32, "CCSD(T)": 10.42}, {"member": "e⁻ + SnOI → SnI⁺ + O + 2 e⁻ (X = I)", "ωB97M-V": 10.36, "PBE0-D3(BJ)": 10.34, "r²SCAN-D4": 10.62, "B2GP-PLYP-D3(BJ)": 10.18, "CCSD(T)": 10.3}, {"member": "e⁻ + SnO(OH) → Sn(OH)⁺ + O + 2 e⁻ (X = OH, hydroxo)", "ωB97M-V": 10.22, "PBE0-D3(BJ)": 10.25, "r²SCAN-D4": 10.51, "B2GP-PLYP-D3(BJ)": 10.11, "CCSD(T)": 10.21}], "agreement": {"margin": 0.05, "all methods": {"on_each_member's_sign": {"agree": 7, "disagree": 0}, "on_each_pair's_order": {"agree": 18, "disagree": 1, "too_close_to_tell": 2}}, "PBE0-D3(BJ) against ωB97M-V": {"on_each_member's_sign": {"agree": 7, "disagree": 0}, "on_each_pair's_order": {"agree": 19, "disagree": 0, "too_close_to_tell": 2}, "mean_difference": 0.0357, "mean_absolute_difference_as_percent_of_the_mean_size": 0.4, "mean_absolute_difference_in_changes_between_members_as_percent_of_their_mean_size": 23.0}, "r²SCAN-D4 against ωB97M-V": {"on_each_member's_sign": {"agree": 7, "disagree": 0}, "on_each_pair's_order": {"agree": 18, "disagree": 1, "too_close_to_tell": 2}, "mean_difference": 0.341, "mean_absolute_difference_as_percent_of_the_mean_size": 3.3, "mean_absolute_difference_in_changes_between_members_as_percent_of_their_mean_size": 46.7}, "B2GP-PLYP-D3(BJ) against ωB97M-V": {"on_each_member's_sign": {"agree": 7, "disagree": 0}, "on_each_pair's_order": {"agree": 20, "disagree": 0, "too_close_to_tell": 1}, "mean_difference": -0.123, "mean_absolute_difference_as_percent_of_the_mean_size": 1.2, "mean_absolute_difference_in_changes_between_members_as_percent_of_their_mean_size": 12.5}, "CCSD(T) against ωB97M-V": {"on_each_member's_sign": {"agree": 7, "disagree": 0}, "on_each_pair's_order": {"agree": 19, "disagree": 0, "too_close_to_tell": 2}, "mean_difference": 0.00143, "mean_absolute_difference_as_percent_of_the_mean_size": 0.4, "mean_absolute_difference_in_changes_between_members_as_percent_of_their_mean_size": 26.5}}}, {"quantity": "the threshold at 0 K of dissociative attachment, with the electron on what remains, in eV", "methods_and_checks": ["A threshold is the least energy that an electron has to bring for the parts at rest, with no barrier or resonance calculated, and a negative one means that the step gives out energy. Single points in PySCF, in a triple-zeta basis with diffuse functions (quadruple zeta for CCSD(T)), on ωB97X-D3(BJ) structures, with a shared spin–orbit shift and, unless the value is vertical, zero-point energy. A member may never have been made. Each ion has the lowest form that any start reached. Other isomers weren't searched for, and may lie lower. Thresholds of attachment aren't checked against measurements."], "members": [{"member": "e⁻ + Sn(O)H → SnH⁻ + O (X = H)", "ωB97M-V": 2.44, "PBE0-D3(BJ)": 2.35, "r²SCAN-D4": 2.53, "B2GP-PLYP-D3(BJ)": 2.34, "CCSD(T)": 2.38}, {"member": "e⁻ + Sn(O)Me → SnMe⁻ + O (X = Me)", "ωB97M-V": 2.79, "PBE0-D3(BJ)": 2.71, "r²SCAN-D4": 2.91, "B2GP-PLYP-D3(BJ)": 2.65, "CCSD(T)": 2.73}, {"member": "e⁻ + SnOF → SnF⁻ + O (X = F)", "ωB97M-V": 2.39, "PBE0-D3(BJ)": 2.25, "r²SCAN-D4": 2.39, "B2GP-PLYP-D3(BJ)": 2.31, "CCSD(T)": 2.29}, {"member": "e⁻ + SnOCl → SnCl⁻ + O (X = Cl)", "ωB97M-V": 2.07, "PBE0-D3(BJ)": 1.97, "r²SCAN-D4": 2.12, "B2GP-PLYP-D3(BJ)": 1.99, "CCSD(T)": 1.98}, {"member": "e⁻ + SnOBr → SnBr⁻ + O (X = Br)", "ωB97M-V": 1.98, "PBE0-D3(BJ)": 1.9, "r²SCAN-D4": 2.06, "B2GP-PLYP-D3(BJ)": 1.91, "CCSD(T)": 1.89}, {"member": "e⁻ + SnOI → SnI⁻ + O (X = I)", "ωB97M-V": 1.86, "PBE0-D3(BJ)": 1.8, "r²SCAN-D4": 1.97, "B2GP-PLYP-D3(BJ)": 1.8, "CCSD(T)": 1.79}, {"member": "e⁻ + SnO(OH) → Sn(OH)⁻ + O (X = OH, hydroxo)", "ωB97M-V": 2.75, "PBE0-D3(BJ)": 2.61, "r²SCAN-D4": 2.75, "B2GP-PLYP-D3(BJ)": 2.66, "CCSD(T)": 2.63}], "agreement": {"margin": 0.05, "all methods": {"on_each_member's_sign": {"agree": 7, "disagree": 0}, "on_each_pair's_order": {"agree": 19, "disagree": 0, "too_close_to_tell": 2}}, "PBE0-D3(BJ) against ωB97M-V": {"on_each_member's_sign": {"agree": 7, "disagree": 0}, "on_each_pair's_order": {"agree": 19, "disagree": 0, "too_close_to_tell": 2}, "mean_difference": -0.0986, "mean_absolute_difference_as_percent_of_the_mean_size": 4.2, "mean_absolute_difference_in_changes_between_members_as_percent_of_their_mean_size": 8.1}, "r²SCAN-D4 against ωB97M-V": {"on_each_member's_sign": {"agree": 7, "disagree": 0}, "on_each_pair's_order": {"agree": 19, "disagree": 0, "too_close_to_tell": 2}, "mean_difference": 0.0643, "mean_absolute_difference_as_percent_of_the_mean_size": 2.8, "mean_absolute_difference_in_changes_between_members_as_percent_of_their_mean_size": 13.2}, "B2GP-PLYP-D3(BJ) against ωB97M-V": {"on_each_member's_sign": {"agree": 7, "disagree": 0}, "on_each_pair's_order": {"agree": 19, "disagree": 0, "too_close_to_tell": 2}, "mean_difference": -0.0886, "mean_absolute_difference_as_percent_of_the_mean_size": 3.8, "mean_absolute_difference_in_changes_between_members_as_percent_of_their_mean_size": 6.6}, "CCSD(T) against ωB97M-V": {"on_each_member's_sign": {"agree": 7, "disagree": 0}, "on_each_pair's_order": {"agree": 19, "disagree": 0, "too_close_to_tell": 2}, "mean_difference": -0.0843, "mean_absolute_difference_as_percent_of_the_mean_size": 3.6, "mean_absolute_difference_in_changes_between_members_as_percent_of_their_mean_size": 6.0}}}]}